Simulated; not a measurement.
{"formula": "HfIrPdZn", "space_group": "I-4m2", "property": "Mössbauer parameters", "of": {"nucleus": "193Ir"}, "method": {"name": "r²SCAN", "program": "dft", "known_error": "These runs use's own PAW data, which differ from the ground state's."}, "notes": ["Spin–orbit coupling is left out, which can move the gradients at and beside Hf and Ir. In our tests it moved some heavy elements' by next to nothing, and Bi's in Bi₂Se₃ by over half."], "structure": {"cell": {"a": 4.165, "c": 7.196}, "sites": [["Hf", "2a", 0, 0, 0], ["Ir", "2c", 0, 0.5, 0.25], ["Pd", "2d", 0, 0.5, 0.75], ["Zn", "2b", 0, 0, 0.5]], "relaxed_in": "r²SCAN", "starting_structure": "a calculated one from the Alexandria database"}, "values": {"sites": {"Ir": {"isomer_shift_mm_per_s": 0.51, "quadrupole_splitting_mm_per_s": 0.57, "Vzz_1e21_V_per_m2": 3.67, "asymmetry": 0, "Vzz_axis": "along c"}}}, "ground_state": {"method": "r²SCAN", "program": "dft", "energy_above_hull_meV_per_atom": 54, "magnetic_order": "none"}, "notes_on_the_results": {"notes": ["The parameters are for atoms at rest. Velocities are for the γ ray of 73 keV. The splitting has the sign of eQVzz, for the ground level's tabulated quadrupole moment Q of +751 mb (Stone, IAEA, INDC(NDS)-0833, 2021).", "By Löwdin's projections in the DFT code, Ir's d orbitals hold 8.20 electrons, and dxy + dx²−y² − (dxz + dyz)/2 − dz² is +0.01, with z along the axis of Vzz. These counts move charge from anions to cations, so they compare only between sites with like neighbours, and to about 0.03 electron. A positive imbalance makes Vzz more positive, but uneven p orbitals, which aren't counted, often outweigh it.", "The isomer shift is against Ir metal, from the density at the nucleus by a straight line that is fitted to the measured shifts of 7 sites. So few sites make the known error itself unsure, and five of them are complex ions, which we calculated in salts of our own choice."]}, "run_times": {"this_property": ["r²SCAN single point with electric field gradients (4 atoms, 16,000 k-points): 3.1 min on 4 vCPUs (Intel Xeon).", "r²SCAN single point with electric field gradients on a coarser k-mesh as a check (4 atoms, 6,400 k-points): 66 s on 4 vCPUs (Intel Xeon).", "r²SCAN single point (4 atoms, 3,456 k-points): 36 s on 4 vCPUs (AMD EPYC).", "Together these used 19 vCPU-minutes."]}}